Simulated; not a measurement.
{"formula": "KIn2CrCl6", "space_group": "P2_1/c", "property": "electric field gradients and quadrupole couplings", "method": {"name": "r²SCAN+U+rVV10 (U = 1 eV on Cr)", "program": "dft", "known_error": "In our tests on 74 crystals, none a known magnet or with a U, 83 quadrupole couplings lay typically 10% from the measured ones, but small ones can be far off, and in four salts with nearly degenerate d orbitals Fe's Mössbauer splittings were mostly 1.6 to 3 times too large."}, "notes": ["The gradients are for atoms at rest. Vzz is the tensor's principal value of largest size. A coupling is the size of eQVzz/h, for the isotope's tabulated quadrupole moment Q (Stone, IAEA, INDC(NDS)-0833, 2021). A site's number counts its element's sites in the structure's order.", "Spin–orbit coupling is left out, which can move the gradients at and beside In. In our tests it moved some heavy elements' by next to nothing, and Bi's in Bi₂Se₃ by over half.", "The gradients are those of the magnetic state, whose order, uneven filling of the orbitals or slight distortion can give a site a gradient or an asymmetry that the structure's symmetry forbids. Where it makes a site's atoms differ, the largest is given. An NQR line leaves out the hyperfine field of that order, which would split it.", "The remaining notes are on the crystal's structure and ground state.", "In our tests on five chlorides and bromides, the gap in r²SCAN with a U was up to 1.5 eV too narrow.", "r²SCAN+U+rVV10 can choose the wrong magnetic order, or give one to a crystal that really has none."], "caution": "Some of these results are doubtful; see the notes after them.", "values": {"sites": {"K": {"Vzz_1e21_V_per_m2": 1.26, "asymmetry": 0.67, "isotope": "39K", "quadrupole_coupling_size_MHz": 1.84, "highest_NQR_line_MHz": 0.989}, "In": {"Vzz_1e21_V_per_m2": 1.64, "asymmetry": 0.88, "isotope": "115In", "quadrupole_coupling_size_MHz": 30.6, "highest_NQR_line_MHz": 4.77}, "Cr": {"Vzz_1e21_V_per_m2": -0.93, "asymmetry": 0.46, "isotope": "53Cr", "quadrupole_coupling_size_MHz": 3.37, "highest_NQR_line_MHz": 1.75}, "Cl1": {"Vzz_1e21_V_per_m2": 9.34, "asymmetry": 0.44, "Vzz_axis": "towards a neighbouring Cr", "isotope": "35Cl", "quadrupole_coupling_size_MHz": 18.5, "highest_NQR_line_MHz": 9.52}, "Cl2": {"Vzz_1e21_V_per_m2": 11.5, "asymmetry": 0.33, "Vzz_axis": "towards a neighbouring Cr", "isotope": "35Cl", "quadrupole_coupling_size_MHz": 22.7, "highest_NQR_line_MHz": 11.6}, "Cl3": {"Vzz_1e21_V_per_m2": 9.67, "asymmetry": 0.5, "Vzz_axis": "towards a neighbouring Cr", "isotope": "35Cl", "quadrupole_coupling_size_MHz": 19.1, "highest_NQR_line_MHz": 9.95}}}, "structure": {"cell": {"a": 6.607, "b": 8.107, "c": 11.698, "beta": 119.75}, "sites": [["K", "2a", 0, 0, 0], ["In", "4e", 0.198, 0.073, 0.7389], ["Cr", "2d", 0.5, 0, 0.5], ["Cl", "4e", 0.1764, 0.1501, 0.4802], ["Cl", "4e", 0.2771, 0.7447, 0.9315], ["Cl", "4e", 0.3883, 0.0637, 0.2794]], "relaxed_in": "r²SCAN+U+rVV10 (U = 1 eV on Cr)", "starting_structure": "a calculated one from the Alexandria database"}, "ground_state": {"method": "r²SCAN+U+rVV10", "program": "dft", "energy_above_hull_meV_per_atom": 52, "magnetic_order": "ferromagnetic"}, "notes_on_the_results": {"notes": ["By Löwdin's projections, Cl1's p orbital along the axis of Vzz holds 1.74 electrons, and the two across it 1.86 each on average; Cl2's p orbital along the axis of Vzz holds 1.72 electrons, and the two across it 1.89 each on average; Cl3's p orbital along the axis of Vzz holds 1.73 electrons, and the two across it 1.87 each on average. These counts move charge from anions to cations, so they compare only between sites with like neighbours, and to about 0.03 electron. In our tests an imbalance of under 0.2 electron followed the gradient poorly.", "Where the asymmetry is near 1, Vzz's sign and axis say little."]}, "run_times": {"this_property": ["r²SCAN+U+rVV10 single point with electric field gradients (20 atoms, 128 k-points, spin-polarised): 85 s on 16 vCPUs (Intel Xeon).", "r²SCAN+U+rVV10 single point (20 atoms, 128 k-points, spin-polarised): 1.7 min on 16 vCPUs (Intel Xeon).", "Together these used 49 vCPU-minutes."]}}